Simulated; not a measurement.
{"formula": "As2Te3", "space_group": "C2/m", "property": "barrier to an atom's migration", "of": {"atom": "Te", "mechanism": "interstitial", "path": "the easiest that leads in all three directions"}, "method": {"name": "r²SCAN+rVV10 in a supercell, on paths from nudged elastic bands in the learned potential PET-MAD", "program": "The DFT code, with UPET 0.3.1 and ASE 3.30 for the paths", "known_error": "For insulators' own interstitials we have compared only four barriers with measurements, and plain r²SCAN was 0.2 to 0.4 eV too low for F in three fluorites, and 0.06 for Ag in AgBr; the highest of those barriers is about 1.0 eV."}, "notes": ["The barrier is the least energy, above the lowest form of one isolated interstitial, at which the hops that were found join into one network in three directions. The energy to make the interstitial, its binding to other defects, and zero-point motion are left out.", "The supercell has 50 atoms and repeats every 10.0 Å, with the crystal's lattice held. The supercell is neutral, but its interstitial may pass charge to the crystal's bands, and a real one may be charged.", "The potential's own values and the hops' lengths come from structures that the learned potential PET-MAD relaxed and DFT didn't. The potential was trained on r²SCAN.", "The atoms may move in turn, so at the saddle the one that moves farthest needn't be in the bottleneck.", "An element's sites are numbered in the order in which the structure lists them.", "Fixed settings of the search for hops, unless a run says otherwise: BFGS relaxes the defect's forms to 0.015 eV/Å or for 150 steps, whichever comes first. A band starts with 5 to 9 images between its ends, and has springs of 1 eV/Å² and the improved tangent. FIRE moves it to 0.3 eV/Å or for 25 steps, and then, with its top image climbing and looser limits for the others, to 0.04 eV/Å or for 80 steps. A band that passes a resting place is split there. A top image that hasn't settled is then moved on its own, by BFGS. A hop is given up if its ends relax to other places, if over 0.12 eV/Å is left on its top image, or if an atom jumps over 2.2 Å between images. In a larger cell BFGS relaxes each form and saddle to 0.01 eV/Å or for 110 steps, with a saddle kept from moving along its band. Any band still running 120 minutes into the search is stopped, and so is any relaxation at 180 minutes.", "Fixed settings of DFT's correction of a hop: it takes up to 10 quasi-Newton steps, which start from the potential's force constants and move no atom over 0.2 Å. They end once the next is predicted to change the energy by under 0.02 eV, or 0.06 after the last that is allowed, and that change is added. A saddle whose first forces reach 0.15 eV/Å (rms) is also tested by a step off it, if any step is left.", "The values leave out spin–orbit coupling.", "The remaining notes are on the crystal's structure and ground state.", "Without spin–orbit coupling, a narrow gap in r²SCAN+rVV10 of a compound of Sb, Te, Hg or Tl can be too wide as well as too narrow.", "With spin–orbit coupling a gap in r²SCAN+rVV10 is usually too narrow, so it needn't be nearer the real one than the gap without."], "caution": "Some of these results are doubtful; see the notes after them.", "values": {"barrier_in_all_three_directions_eV": 1.45, "hops_calculated_in_DFT": [{"between": "form C and form C", "atoms_move_by_Å": [3.89, 1.69, 1.69], "saddle_above_the_lowest_form_eV": 1.45}], "energy_above_the_lowest_form_eV": {"form A": 0.0, "form B": 0.17}, "neighbours_of_the_atom_that_moves_farthest": {"at_the_limiting_saddle": "2 As at 2.60 to 2.83 Å and 2 Te at 2.72 to 3.09 Å", "nearest_other_atom_there": "Te at 3.47 Å"}, "by_the_learned_potential_alone": {"barrier_in_all_three_directions_without_size_correction_eV": 1.37, "energies_along_the_limiting_hop_without_size_correction_eV": [0.38, 0.84, 1.34, 1.18, 1.29, 1.37, 1.1, 0.62, 0.39], "limiting_hop_bows_by_Å": 0.5}}, "structure": {"cell": {"a": 14.624, "b": 4.022, "c": 9.994, "beta": 94.77}, "sites": [["As", "4i", 0.1179, 0, 0.4386], ["As", "4i", 0.295, 0, 0.8586], ["Te", "4i", 0.1284, 0, 0.9681], ["Te", "4i", 0.2787, 0, 0.336], ["Te", "4i", 0.465, 0, 0.712]], "relaxed_in": "r²SCAN+rVV10", "starting_structure": "a measured one from the Crystallography Open Database"}, "ground_state": {"method": "r²SCAN+rVV10", "program": "dft", "energy_above_hull_meV_per_atom": 0, "magnetic_order": "none"}, "notes_on_the_results": {"notes": ["As the potential relaxes it in this supercell, without DFT, the interstitial can rest in several forms. Form A is a pair of Te atoms 2.73 Å apart, in place of one on a site of Te3. Form B, which is 0.05 eV higher, is a pair of Te atoms 2.64 Å apart, in place of one on a site of Te3. Form C, which is 0.38 eV higher, is a pair of Te atoms 2.68 Å apart, in place of one on a site of Te1. Form D, which is 0.43 eV higher, is at (0.08, 0.00, 0.57), with 1 As at 2.53 Å, 1 more As at 2.97 Å and 4 Te at 3.13 to 3.31 Å (1 atom of As has moved 1.2 Å).", "The path also needs 4 other kinds of hop, with lower saddles, which this calculation left to the potential.", "The barrier isn't corrected for the strain between the defect and its periodic copies, which is often worth 0.1 eV. The potential's correction, from a cell of 300 atoms (20.1 Å), wasn't applied, since its energies, on structures that it relaxed and DFT didn't, shift there against each other by up to 0.30 eV, which is more than strain would explain, so the cell's size may matter more than usual.", "In the potential, and before any correction for the cell's size, the limiting hop has a resting place on the way, 0.19 eV below the saddle.", "The interstitial and the saddle were both started with a spin, and ended with none.", "On the potential's interstitial and saddle, r²SCAN+rVV10 found forces of 0.18 eV/Å (rms). Relaxing them in r²SCAN+rVV10 moved atoms by up to 0.26 Å. That took 1 step for the interstitial and 5 steps for the saddle.", "No barrier is given for the easiest path, since DFT didn't settle the saddle in 10 steps from the learned potential's structure.", "For such a defect a potential can be much farther from DFT than for a simple ion in a salt. To the potential this lattice is squeezed, with a mean pressure of 1.0 GPa, which can shift its own values.", "In the supercell the potential has 0.12 eV for the saddle that limits its own easiest path, and on the same structures, with no atom moved, a second potential, PET-OMat, has −0.03 eV.", "The search follows a limited number of forms and hops, and can miss a lower path. Of 40 candidate hops, 29 were followed to a saddle."]}, "run_times": {"this_property": ["The learned potential PET-MAD, relaxations and nudged elastic bands for an interstitial's hops (51 atoms, at least 29 paths, minima and saddles relaxed again with 301 atoms): 31 min on 16 vCPUs (Intel Xeon).", "The learned potential PET-MAD, finite-difference Hessian to precondition DFT's steps, 3 runs (51 atoms): 30 to 42 s each on 4 vCPUs (AMD EPYC), summing to 1.8 min.", "r²SCAN+rVV10 single point, 10 runs (51 atoms, 3 k-points, spin-polarised): 18 to 46 s each on 16 vCPUs, summing to 4.5 min.", "Together these used 9.5 vCPU-hours."]}}